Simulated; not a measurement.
{"formula": "SrMn2As2", "space_group": "P-3m1", "property": "the elastic constants, and the bulk, shear and Young's moduli, in a hybrid", "method": {"name": "small strains in a hybrid, starting from the crystal as relaxed in PBE0", "program": "dft", "run_in": "PBE0", "as_run": ["The DFT code strained the relaxed crystal in PBE0. Its stresses aren't corrected for its coarse k-mesh, since we make no such correction for a magnetic insulator."], "in_general": "The crystal is strained slightly along each independent direction, in the hybrid that relaxed it and its own magnetic order. Each cell's atoms are relaxed on a coarse k-mesh, and r²SCAN's change of stress on a fine one corrects for that, except in a magnetic or correlated insulator, or where a strain nearly closes r²SCAN's gap. The moduli are Hill's means at 0 K. The DFT code relaxes the crystal and each strained cell's atoms, and gives the stresses. Our own scripts combine them and fit the constants."}, "notes": ["The DFT code strained the relaxed crystal in PBE0. Its stresses aren't corrected for its coarse k-mesh, since we make no such correction for a magnetic insulator."], "structure": {"cell": {"a": 4.342, "c": 7.315}, "sites": [["Sr", "1a", 0, 0, 0], ["Mn", "2d", "1/3", "2/3", 0.3799], ["As", "2d", "1/3", "2/3", 0.7333]], "relaxed_in": "PBE0", "starting_structure": "a calculated one from the Materials Project"}, "values": {"bulk_modulus_in_GPa": 55, "shear_modulus_in_GPa": 39, "Young's_modulus_in_GPa": 94}, "notes_on_the_results": {"notes": ["Elastic constants in GPa (atoms relaxed under strains of about 1%, x along a and y in the plane of a and b): C₁₁ = 107, C₁₂ = 33.2, C₁₃ = 27.1, C₃₃ = 103, C₄₄ = 41.5, C₁₄ = 6.7.", "A polycrystal, by Hill's mean: bulk modulus 54.5 GPa, shear modulus 38.7 GPa, Young's modulus 93.8 GPa, Poisson's ratio 0.21."]}, "run_times": {"this_calculation": ["PBE0 relaxation in a fixed cell for the elastic constants, 5 runs (5 atoms, 75 k-points, spin-polarised): from 30 s (3 steps) to 46 s (2 steps) on 16 vCPUs, summing to 3.0 min."]}}